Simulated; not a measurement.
{"formula": "Y2ScHfN4", "space_group": "P2/m", "property": "plasma frequency and Fermi velocity", "method": {"name": "r²SCAN", "program": "The DFT code and BoltzTraP2 26.3.1", "known_error": "In our tests on 28 metals, its plasma frequencies missed the measured ones by 13% in the median and were mostly too high, most of all in the magnets Fe and FeSn, at 1.7 and 2.6 times the measured."}, "notes": ["BoltzTraP2 interpolated the bands from 540 irreducible k-points. The sums over the Fermi surface are at 300 K, without spin–orbit coupling. The plasma frequency is Drude's, unscreened. All electrons are taken to have one mean free path λ, which isn't calculated. Correlations that make electrons heavier are left out."], "values": {"plasma_frequency_eV": 5.06, "rms_fermi_velocity_1e5_m_per_s": 9.34, "resistivity_times_mean_free_path_1e-16_ohm_m2": 18.1, "lowest_plasma_frequency_eV": 4.89, "highest_plasma_frequency_eV": 5.2, "resistivity_times_mean_free_path_along_best_axis_1e-16_ohm_m2": 17.4, "resistivity_times_mean_free_path_along_worst_axis_1e-16_ohm_m2": 19.1}, "structure": {"cell": {"a": 5.725, "b": 3.308, "c": 5.772, "beta": 109.24}, "sites": [["Y", "1a", 0, 0, 0], ["Y", "1e", 0.5, 0.5, 0], ["Sc", "1f", 0, 0.5, 0.5], ["Hf", "1g", 0.5, 0, 0.5], ["N", "2m", 0.2486, 0, 0.7306], ["N", "2n", 0.2611, 0.5, 0.2714]], "relaxed_in": "r²SCAN", "starting_structure": "a calculated one from the Alexandria database"}, "ground_state": {"method": "r²SCAN", "program": "dft", "energy_above_hull_meV_per_atom": 20, "magnetic_order": "none"}, "notes_on_the_results": {"notes": ["The plasma frequency is 5.20 eV along b, 5.09 at 5° from [101] and 4.89 at 6° from [10−1], with a root mean square of 5.06. On their own k-mesh, these sums have 0.15 states per eV and atom at the Fermi level.", "The resistivity times λ is 17.4 × 10⁻¹⁶ Ω m² along b, 17.8 at 3° from [101] and 19.1 at 4° from [10−1], with a harmonic mean of 18.1."]}, "run_times": {"this_property": ["r²SCAN single point with band energies, 3 runs (8 atoms, 420 k-points): from 7 s (bands at 200 k-points) to 11 s (bands at 320 k-points) on 16 vCPUs (AMD EPYC), summing to 26 s.", "BoltzTraP2, band interpolation and Boltzmann transport, 2 runs (8 atoms, 2 bands): 6 s (200 irreducible k-points) and 6 s (540 irreducible k-points) on 4 vCPUs (AMD EPYC).", "Together these used 7.7 vCPU-minutes."]}}